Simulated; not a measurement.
{"formula": "Cs2KPBr6", "space_group": "P2_1/c", "property": "orbital make-up of the electronic states", "method": {"name": "r²SCAN+rVV10, with Löwdin's projections of the states", "program": "our DFT code", "known_error": "In our tests on 61 crystals, our DFT code and VASP agreed within 0.05 eV on a centre and 1 point on a share nine times in ten, but another choice of orbitals often changes a share by 10 to 60% of itself, and typically moves a centre by 0.1 eV, or by 0.3 for an early metal's d and 0.7 for a metal's p."}, "notes": ["Our DFT code projects the states on free atoms' orbitals, made orthogonal by Löwdin's method, and our own script averages over energy, so counts and shares are approximate.", "A shell's centre is the mean energy of the middle 80% of its filled states, over all its element's atoms, and its marks are the means around their 10% and 90% points. Its count includes its share of the bonds, so a formally empty shell has one too.", "Energies are from the valence-band top, and states are counted down to −17 eV. A shell may have gaps between its marks, so its centre is a mean and needn't be a level. Weight in a distant band can pull a mark far out, and the centre too.", "The shares of the highest filled and the lowest empty state are means over any states that are degenerate with them. Those within 0.3 eV can differ, since a flatter band nearby can outweigh that state.", "The rest of the states lies in shells that aren't named, such as most elements' outer s, or in no orbital, as between the atoms. Most metals' empty p shells aren't projected on, so their neighbours' counts and shares take in part of that weight.", "The empty d shell of Cs isn't projected on, so the other atoms' shares take in part of that weight.", "These states are calculated without spin–orbit coupling, which would split Br 4p and Cs 5p.", "The remaining notes are on the crystal's structure and ground state.", "The gap of a halide in r²SCAN+rVV10 is typically 25 to 35% too narrow, by our tests."], "values": {"filled_shells": {"Cs 5p": {"electrons_per_atom": 6.0, "centre_eV": -7.17, "lower_mark_eV": -7.2, "upper_mark_eV": -7.1}, "K 3p": {"electrons_per_atom": 6.0, "centre_eV": -12.55, "lower_mark_eV": -12.9, "upper_mark_eV": -12.5}, "P 3p": {"electrons_per_atom": 2.4, "centre_eV": null, "lower_mark_eV": null, "upper_mark_eV": -4.1}, "Br 4p": {"electrons_per_atom": 5.5, "centre_eV": -1.66, "lower_mark_eV": -3.7, "upper_mark_eV": -0.7}}, "shares_within_0.3_eV_of_the_valence_band_top_percent": {"Br 4p": 76, "the rest": 24}, "shares_within_0.3_eV_of_the_conduction_band_bottom_percent": {"P 3p": 52, "Br 4p": 28, "the rest": 20}, "shares_of_the_highest_filled_state_percent": {"Br 4p": 77, "the rest": 23}, "shares_of_the_lowest_empty_state_percent": {"P 3p": 52, "Br 4p": 23, "the rest": 25}}, "structure": {"cell": {"a": 8.01, "b": 7.873, "c": 13.832, "beta": 125.52}, "sites": [["Cs", "4e", 0.252, 0.0189, 0.7499], ["K", "2a", 0, 0, 0], ["P", "2d", 0.5, 0, 0.5], ["Br", "4e", 0.235, -0.0069, 0.2732], ["Br", "4e", 0.2756, 0.7056, 0.0228], ["Br", "4e", 0.313, 0.2472, 0.0147]], "relaxed_in": "r²SCAN+rVV10", "starting_structure": "a calculated one from the Alexandria database"}, "ground_state": {"method": "r²SCAN+rVV10", "program": "our DFT code", "energy_above_hull_meV_per_atom": 58, "magnetic_order": "none"}, "notes_on_the_results": {"notes": ["Part of P 3p lies far down, among the s bands, which pull its lower mark down to −12.4 eV, and can pull its centre too, which comes out at −4.76 eV, so neither is given as a value.", "The highest energy at which Cs 5p holds most of the states is −7.11 eV, and the next band begins 2.75 eV above that. The highest energy at which K 3p holds most of the states is −12.51 eV, and the next band begins 2.90 eV above that."]}, "run_times": {"this_property": ["Our DFT code, r²SCAN+rVV10 single point with density of states (20 atoms, 36 k-points, 245-point k-mesh for the density of states): 2.0 min on 16 vCPUs (Intel Xeon)."]}}